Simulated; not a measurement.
{"material": "Hf0.5Zr0.5O2 with La on 6.25% of the cation sites and Ta on 6.25% of the cation sites, as a (001) film at +2% biaxial strain", "series": ["Hf0.5Zr0.5O2 with 2 X on cation sites and 2 Ta on cation sites, in a cell of 32 formula units, as a (001) film at +2% strain: the element X changes", "Hf0.5Zr0.5O2 with 2 La on cation sites and 2 Ta on cation sites, in a cell of 32 formula units, as a (001) film: the strain changes", "Fluorite oxides with 2 La on cation sites and 2 Ta on cation sites, in a cell of 32 formula units, as a (001) film at +2% strain: the host changes"], "method": "Plane-wave PAW DFT in our DFT code, with static nuclei, in a neutral periodic cell of 32 formula units, Hf14Zr14La2Ta2O64. Structures were searched with the learned potential PET-MAD, which also proposed the steps, and relaxed on r²SCAN+rVV10's forces at the k-point (¼, ¼, ¼). Values in r²SCAN, PBEsol and LDA are each relaxed again in that functional, on its own lattice, and HSE06's are single points on the r²SCAN+rVV10 structures. Energies, gaps and charges are taken on four k-points that include Γ, after a search for lower electronic states, which also tries spin in the main method, and in the others if the gap is narrow. A gap is between the last filled and the first empty level there, a defect's included. The smooth cutoff is centred at 570 eV, or 510 eV in HSE06. The film is a bulk cell with no surfaces, whose plane is held at this strain from the same composition's stress-free polar phase (positive is tensile). It can stretch and shear out of that plane. The polar phase's long axis is a, its polar and spacer layers alternate along b, and its polar axis is c. Space groups are those of the pure oxides. The starting state was tested for a plateau by relaxing its atoms further, towards 0.001 eV/Å, and then its cell if they moved, and any fall of over 0.5 meV per formula unit was kept. The reversed states and any minimum on a route weren't tested so. The cations are in one fixed quasi-random arrangement. VASP 6.6.1 repeated the r²SCAN+rVV10 points at (¼, ¼, ¼) and 600 eV. Coordinations are Hoppe's effective ones, with their weighted bond lengths. The dopants' and vacancies' sites aren't searched again in the reversed state, so it can differ in energy. Uniform reversal is a climbing elastic band on which the rows of anions along c are held in step, as is the ions' net shift along a and b. The atoms are otherwise free. A barrier is its top over the starting state. That top wasn't tested for a second unstable direction, so a lower way may lie beside it. The polarisation is half the charge that a reversal moves along c, by Berry phases. Those phases, and the images' and the reversed state's energies, are at (¼, ¼, ¼). The steepest slope is the field along c at which the band's own path would run downhill throughout. Nothing is relaxed in a field, so it only estimates the intrinsic coercive field. Real films switch by nuclei and moving walls, at lower fields. The free path holds no atoms, and its barrier depends on the cell's size. It was searched with PET-MAD, on which its way between the saddles rests. The other methods have only the saddle that is highest in the main one.", "known_errors": ["The checks against measurements give mean differences, for r²SCAN+rVV10 unless another method is named. Our marks were set beforehand. A value's is in brackets, and changes between compositions or stresses have to be within 50% of their size, with 80% going the right way.", "The polarisation by the tetragonal route, against spontaneous ones inferred from Y-doped HfO2 films: 12% off on 3 values (mark 20%). This met our marks.", "That polarisation, against √3 times the remanent one of (111) HfO2 films with Ce, Y or Zr: 2.1 times as large on 5 values (mark 20%); the changes are 46% off; 2 of 2 go the right way. This missed our marks. A remanent value counts only the part of a film that is polar and switches.", "The steepest slope of a uniform reversal's energy against its polarisation, on the route where it's least, against the coercive fields along c of (111) HfO2 films with Ce, Y or Zr: 7.7 times as large on 5 values (mark 50%). This missed our marks. Films switch by nuclei and moving walls.", "Barriers have no measured values. Other dopants weren't checked, nor the effects of vacancies or strain.", "VASP's r²SCAN+rVV10 differs by 4% on 22 barriers (of 74 meV per formula unit on average).", "In undoped crystals, on 24 barriers (of 106 meV per formula unit on average), the differences from the RPA are 5% for r²SCAN+rVV10, 7% for r²SCAN, 5% for PBEsol, 9% for LDA and 12% for HSE06.", "The free path is searched twice, the second time harder, and the lower sound one is kept. ", "Our DFT code warns that the Berry phases' mesh is coarse, but 2×2×4 k-points changed 15 polarisations by 0.3% at most.", "Another quasi-random arrangement of the dopants changed 48 uniform barriers by 11% on average, and 37 meV per formula unit at most."], "doubts": ["Some of these results are doubtful; see the notes after them."], "starting_state": {"r²SCAN+rVV10": {"a_b_c_A": [5.378, 5.18, 5.041], "angles_deg": [89.4, 89.8, 90.0], "volume_per_cation_site_A3": 35.11, "by_element": {"La": {"coordination": 6.8, "bond_A": 2.394, "bader_charge_e": 2.16}, "Hf": {"coordination": 6.4, "bond_A": 2.137, "bader_charge_e": 2.73}, "Zr": {"coordination": 6.6, "bond_A": 2.158, "bader_charge_e": 2.69}, "Ta": {"coordination": 6.1, "bond_A": 2.037, "bader_charge_e": 3.02}, "O": {"coordination": 3.2, "bond_A": 2.145, "bader_charge_e": -1.35}}, "mean_anion_shifts_from_fluorite_A": {"tetragonal_along_a": 0.379, "polar_along_c": 0.248, "antipolar_along_c": 0.254}, "mean_stress_in_the_plane_GPa": 7.4}, "gap_eV": {"r²SCAN+rVV10": 4.16, "HSE06": 5.29}}, "uniform_reversal": {"by the tetragonal structure": {"motion": "The threefold oxygens go back through their fluorite sites, and the same layers end polar.", "barrier_meV_per_formula_unit": null, "polarisation_uC_per_cm2": {"r²SCAN+rVV10": 42.3, "r²SCAN": 37.4, "PBEsol": 43.2, "LDA": 47.4}, "reversed_state's_energy_meV_per_formula_unit": {"r²SCAN+rVV10": -7.0, "r²SCAN": -7.8, "PBEsol": -6.6, "LDA": -6.7}, "no_field": "The r²SCAN+rVV10 band left this route.", "r²SCAN+rVV10": {"band": "It began as a straight one by the undistorted tetragonal structure, since a band by way of the relaxed tetragonal minimum was higher.", "note": "A structure on the way lies below both polar states, so they're only metastable against it.", "anions'_mean_travel_against_the_cations_A": 0.495, "effective_charge_of_an_anion_over_that_travel_e": -1.87, "images": {"charge_switched_uC_per_cm2": [0.0, 4.0, 8.0, 9.9, 19.5, 22.8, 28.6, 34.6, 39.0, 43.5, 43.3, 43.5, 42.9, 42.2, 41.8, 42.0, 42.5, 43.0, 42.9, 48.5, 53.8, 59.0, 64.6, 70.2, 74.9, 79.9, 84.6], "energy_meV_per_formula_unit": [0.0, 4.8, 10.2, 10.9, 10.9, 9.8, 1.0, -17.3, -35.9, -40.1, -26.0, -9.7, 2.2, 8.7, 11.9, 11.5, 4.3, -11.8, -31.3, -31.6, -11.0, 2.5, 6.4, 5.6, 4.0, -2.6, -7.0], "largest_force_left_eV_per_A": 0.07}}, "top": {"r²SCAN+rVV10": {"a_b_c_A": [5.378, 5.18, 5.079], "angles_deg": [89.8, 95.7, 90.0], "volume_per_cation_site_A3": 35.19, "by_element": {"La": {"coordination": 7.6, "bond_A": 2.425, "bader_charge_e": 2.16}, "Hf": {"coordination": 5.9, "bond_A": 2.109, "bader_charge_e": 2.72}, "Zr": {"coordination": 6.2, "bond_A": 2.139, "bader_charge_e": 2.69}, "Ta": {"coordination": 5.1, "bond_A": 1.972, "bader_charge_e": 3.0}, "O": {"coordination": 3.0, "bond_A": 2.123, "bader_charge_e": -1.34}}, "mean_anion_shifts_from_fluorite_A": {"tetragonal_along_a": 0.348, "polar_along_c": 0.006, "antipolar_along_c": -0.031}, "mean_stress_in_the_plane_GPa": 3.3}, "gap_eV": {"r²SCAN+rVV10": 4.42, "HSE06": 5.56}}}, "with the layers changing roles": {"motion": "The spacer layers turn polar as the polar ones turn into spacers. Halfway is the Pbcn structure, or the tetragonal one where the antipolar shift vanishes.", "barrier_meV_per_formula_unit": {"r²SCAN+rVV10": 11.3, "r²SCAN": 2.4, "PBEsol": 10.1, "LDA": 22.2, "HSE06": 1.0, "r²SCAN+rVV10 in VASP": 11.8}, "HSE06_along_the_band": {"about": "The r²SCAN+rVV10 top is image 5, where the start is 0. HSE06 was run on each inner image whose r²SCAN+rVV10 energy over the start is positive and exceeds 80% of HSE06's at that top, and its highest counts as its top. Its own path wasn't relaxed.", "energy_by_image_meV_per_formula_unit": {"1": -0.3, "2": 1.0, "3": 0.0, "4": -1.9, "5": -4.4, "6": -9.2, "7": -19.4, "16": -8.3, "17": -2.0}}, "polarisation_uC_per_cm2": {"r²SCAN+rVV10": 42.9, "r²SCAN": 38.9, "PBEsol": 43.7, "LDA": 47.8}, "steepest_slope_as_a_field_there_and_back_MV_per_cm": {"r²SCAN+rVV10": [17.9, 22.8], "r²SCAN": [19.4, 19.8], "PBEsol": [20.3, 24.7], "LDA": [26.8, 28.0]}, "reversed_state's_energy_meV_per_formula_unit": {"r²SCAN+rVV10": -4.2, "r²SCAN": -3.6, "PBEsol": -4.3, "LDA": -4.2}, "antipolar_shift_near_halfway_A": {"r²SCAN+rVV10": 0.23, "r²SCAN": 0.24, "PBEsol": 0.24, "LDA": 0.24}, "r²SCAN+rVV10": {"note": "A structure on the way lies below both polar states, so they're only metastable against it.", "anions'_mean_travel_against_the_cations_A": 0.5, "effective_charge_of_an_anion_over_that_travel_e": -1.88, "images": {"charge_switched_uC_per_cm2": [0.0, 4.1, 8.0, 10.6, 13.8, 18.2, 23.3, 28.5, 34.5, 39.7, 42.4, 48.4, 53.6, 59.7, 63.6, 66.8, 70.8, 75.8, 80.8, 85.7], "energy_meV_per_formula_unit": [0.0, 3.7, 9.1, 10.9, 10.9, 11.3, 9.4, 1.3, -16.9, -37.5, -48.5, -35.5, -29.8, -29.6, -23.9, -11.1, 0.6, 4.3, -0.2, -4.2], "largest_force_left_eV_per_A": 0.07}}, "top": {"r²SCAN+rVV10": {"a_b_c_A": [5.378, 5.18, 5.11], "angles_deg": [89.2, 94.0, 90.0], "volume_per_cation_site_A3": 35.5, "by_element": {"La": {"coordination": 6.9, "bond_A": 2.381, "bader_charge_e": 2.16}, "Hf": {"coordination": 6.2, "bond_A": 2.114, "bader_charge_e": 2.73}, "Zr": {"coordination": 6.2, "bond_A": 2.134, "bader_charge_e": 2.69}, "Ta": {"coordination": 5.2, "bond_A": 1.977, "bader_charge_e": 3.01}, "O": {"coordination": 3.0, "bond_A": 2.122, "bader_charge_e": -1.35}}, "mean_anion_shifts_from_fluorite_A": {"tetragonal_along_a": 0.407, "polar_along_c": 0.14, "antipolar_along_c": 0.247}, "mean_stress_in_the_plane_GPa": 3.0}, "gap_eV": {"r²SCAN+rVV10": 4.28, "HSE06": 5.43}}}, "across the cation planes": {"motion": "The threefold oxygens go on through a plane of cations, by the Pbcm structure. That moves charge the opposite way to the other two routes.", "barrier_meV_per_formula_unit": {"r²SCAN+rVV10": 151.9, "r²SCAN": 172.8, "PBEsol": 153.2, "LDA": 140.7, "HSE06": 191.5, "r²SCAN+rVV10 in VASP": 151.9}, "polarisation_uC_per_cm2": {"r²SCAN+rVV10": 72.3, "r²SCAN": 76.4, "PBEsol": 71.9, "LDA": 69.6}, "steepest_slope_as_a_field_there_and_back_MV_per_cm": {"r²SCAN+rVV10": [15.1, 15.0], "r²SCAN": [16.4, 16.0], "PBEsol": [15.6, 15.5], "LDA": [15.1, 15.2]}, "reversed_state's_energy_meV_per_formula_unit": {"r²SCAN+rVV10": 0.6, "r²SCAN": 1.0, "PBEsol": 0.2, "LDA": -0.1}, "r²SCAN+rVV10": {"anions'_mean_travel_against_the_cations_A": 0.761, "effective_charge_of_an_anion_over_that_travel_e": -2.08, "images": {"charge_switched_uC_per_cm2": [0.0, 8.7, 20.0, 34.7, 52.2, 71.7, 92.1, 110.1, 124.9, 136.0, 144.5], "energy_meV_per_formula_unit": [0.0, 8.6, 38.2, 86.8, 133.1, 151.6, 132.5, 86.4, 38.2, 9.1, 0.6], "largest_force_left_eV_per_A": 0.05}}, "top": {"r²SCAN+rVV10": {"a_b_c_A": [5.378, 5.18, 4.88], "angles_deg": [90.5, 89.9, 90.0], "volume_per_cation_site_A3": 33.98, "by_element": {"La": {"coordination": 7.1, "bond_A": 2.418, "bader_charge_e": 2.14}, "Hf": {"coordination": 6.5, "bond_A": 2.155, "bader_charge_e": 2.72}, "Zr": {"coordination": 6.4, "bond_A": 2.161, "bader_charge_e": 2.68}, "Ta": {"coordination": 5.8, "bond_A": 2.018, "bader_charge_e": 3.01}, "O": {"coordination": 3.1, "bond_A": 2.145, "bader_charge_e": -1.34}}, "mean_anion_shifts_from_fluorite_A": {"tetragonal_along_a": 0.367, "polar_along_c": 0.605, "antipolar_along_c": 0.606}, "mean_stress_in_the_plane_GPa": 9.7}, "gap_eV": {"r²SCAN+rVV10": 3.87, "HSE06": 4.97}}}}, "easiest_uniform_route": {"r²SCAN+rVV10": "with the layers changing roles", "r²SCAN": "with the layers changing roles", "PBEsol": "with the layers changing roles", "LDA": "with the layers changing roles", "HSE06": "with the layers changing roles", "r²SCAN+rVV10 in VASP": "with the layers changing roles"}, "lowest_free_path_found": {"search": "PET-MAD relaxed 14 paths, towards 3 reversed states. The one that was kept, by its r²SCAN+rVV10 top, began as the route by the tetragonal structure, taken as a moving front. It has 2 high summits in PET-MAD, of which r²SCAN+rVV10 refined 1.", "barrier_meV_per_formula_unit": {"r²SCAN+rVV10": 8.5, "r²SCAN": 1.0, "PBEsol": 8.1, "LDA": 19.2, "r²SCAN+rVV10 in VASP": 9.3}, "note": "Its rows of oxygen are in step at its top, as at a saddle of uniform reversal, though a single atom can lead the motion there. That top is lower than the bands above found.", "PET-MAD": {"deepest_well_on_the_way_under_both_polar_states_meV_per_formula_unit": 53}, "r²SCAN+rVV10": {"barrier_eV_per_cell": 0.27, "rows_of_oxygen_at_the_top": {"under a fifth of the way": 8, "on their way": 0, "over four fifths of the way": 0}}, "top": {"r²SCAN+rVV10": {"a_b_c_A": [5.378, 5.18, 5.086], "angles_deg": [89.2, 92.3, 90.0], "volume_per_cation_site_A3": 35.39, "by_element": {"La": {"coordination": 6.9, "bond_A": 2.393, "bader_charge_e": 2.16}, "Hf": {"coordination": 6.1, "bond_A": 2.115, "bader_charge_e": 2.73}, "Zr": {"coordination": 6.4, "bond_A": 2.144, "bader_charge_e": 2.69}, "Ta": {"coordination": 5.5, "bond_A": 1.994, "bader_charge_e": 3.02}, "O": {"coordination": 3.1, "bond_A": 2.127, "bader_charge_e": -1.35}}, "mean_anion_shifts_from_fluorite_A": {"tetragonal_along_a": 0.402, "polar_along_c": 0.189, "antipolar_along_c": 0.257}, "mean_stress_in_the_plane_GPa": 4.4}, "gap_eV": {"r²SCAN+rVV10": 4.23, "HSE06": 5.37}}}, "changes": {"from": "Hf0.5Zr0.5O2 with La on 6.25% of the cation sites and Ta on 6.25% of the cation sites, as a (001) film at 0% biaxial strain", "the barrier to uniform reversal with the layers changing roles, in meV per formula unit": "Not compared, as the two cases' bands pass by different structures halfway.", "the barrier to uniform reversal across the cation planes, in meV per formula unit": {"r²SCAN+rVV10": 12.2, "r²SCAN": 20.2, "PBEsol": 10.9, "LDA": 1.7, "HSE06": 20.9, "methods_agree_on_the_sign": "too close to tell"}, "the barrier on the lowest free path found, in meV per formula unit": {"r²SCAN+rVV10": -22.9, "r²SCAN": -28.5, "PBEsol": -22.3, "LDA": -6.4, "methods_agree_on_the_sign": "yes"}, "the polarisation that reverses by the tetragonal structure, in μC/cm²": {"r²SCAN+rVV10": -8.6, "r²SCAN": -11.2, "PBEsol": -8.1, "LDA": -6.0, "methods_agree_on_the_sign": "yes"}, "the polarisation that reverses across the cation planes, in μC/cm²": {"r²SCAN+rVV10": 3.9, "r²SCAN": 6.4, "PBEsol": 3.5, "LDA": 1.3, "methods_agree_on_the_sign": "yes"}}, "r²SCAN+rVV10_structure_at_the_top_with_the_layers_changing_roles": {"cell_A": [[10.755, 0.0, 0.0], [0.0, 10.36, 0.0], [-0.711, 0.137, 10.195]], "fractional_positions": {"La": "0.0041 0.0070 0.0005; 0.5073 0.5006 0.4997", "Hf": "0.0249 0.0139 0.5087; 0.9882 0.2660 0.7693; 0.0139 0.5121 0.4983; 0.9818 0.7628 0.2737; 0.2747 0.2289 0.5026; 0.2619 0.7406 0.4944; 0.4869 0.2448 0.2512; 0.4782 0.2612 0.7700; 0.5215 0.5174 0.0077; 0.4946 0.7695 0.2678; 0.7383 0.9815 0.7729; 0.7599 0.2459 0.9968; 0.7773 0.2302 0.5119; 0.7699 0.7386 0.0076", "Zr": "0.9794 0.2489 0.2586; 0.0156 0.5170 0.0044; 0.9774 0.7469 0.7507; 0.2331 0.0055 0.2542; 0.2390 0.9857 0.7689; 0.2592 0.2410 0.9951; 0.2316 0.5051 0.7559; 0.2739 0.7368 0.0133; 0.5133 0.0188 0.9976; 0.5222 0.0098 0.5033; 0.7328 0.0131 0.2511; 0.7376 0.4870 0.2689; 0.7376 0.4985 0.7552; 0.7622 0.7375 0.4961", "Ta": "0.2287 0.4841 0.2666; 0.4733 0.7523 0.7604", "O": "0.1467 0.1483 0.1309; 0.1132 0.1425 0.3777; 0.1828 0.1030 0.6142; 0.1214 0.1464 0.8624; 0.0648 0.4095 0.1829; 0.1720 0.3986 0.4234; 0.0713 0.4031 0.6645; 0.1609 0.3974 0.9121; 0.1816 0.6044 0.1212; 0.1070 0.6344 0.3689; 0.1495 0.6329 0.6177; 0.1050 0.6379 0.8738; 0.0820 0.8910 0.1828; 0.1699 0.8962 0.4209; 0.0656 0.9007 0.6768; 0.1736 0.8838 0.9205; 0.3918 0.1239 0.1217; 0.3641 0.0928 0.3799; 0.4308 0.1400 0.6167; 0.3610 0.1157 0.8719; 0.3101 0.3626 0.1672; 0.4039 0.3317 0.3992; 0.3208 0.3564 0.6662; 0.4153 0.3583 0.9295; 0.4369 0.6507 0.1176; 0.3413 0.6116 0.3579; 0.3939 0.6303 0.6401; 0.3588 0.6143 0.8811; 0.3263 0.8588 0.1703; 0.4237 0.8402 0.4318; 0.3184 0.8493 0.6628; 0.4144 0.8605 0.9005; 0.6369 0.1466 0.1199; 0.6092 0.1339 0.3706; 0.6814 0.0964 0.6135; 0.6070 0.1404 0.8696; 0.5606 0.4045 0.1754; 0.6752 0.3758 0.4161; 0.5829 0.3862 0.6840; 0.6666 0.4054 0.9241; 0.6795 0.6078 0.1131; 0.6197 0.6422 0.3625; 0.6589 0.6317 0.6281; 0.5993 0.6564 0.8740; 0.5695 0.9123 0.1662; 0.6627 0.8922 0.4071; 0.5643 0.8868 0.6820; 0.6660 0.9044 0.9370; 0.8762 0.1245 0.1364; 0.8635 0.1076 0.3836; 0.9365 0.1426 0.6211; 0.8469 0.1269 0.8621; 0.8193 0.3554 0.1629; 0.9202 0.3557 0.4147; 0.8238 0.3511 0.6710; 0.9190 0.3534 0.9301; 0.9303 0.6502 0.1151; 0.8632 0.6120 0.3721; 0.9014 0.6130 0.6220; 0.8561 0.6065 0.8806; 0.8198 0.8557 0.1746; 0.9229 0.8521 0.4352; 0.8124 0.8480 0.6606; 0.8901 0.8497 0.8929"}}, "notes_on_the_results": {"doubts": ["In r²SCAN+rVV10 the band by the tetragonal structure falls into another phase, and has its top between two forms of that, so its top (12.3 meV per formula unit) isn't counted as this route's barrier, and nor are the other methods'.", "In r²SCAN+rVV10 the band with the layers changing roles passes through a structure 44 meV per formula unit below both polar states. The barrier that is given counts from the start, and the climb out of that structure is larger.", "In PET-MAD the free path passes through a structure 53 meV per formula unit below both polar states. The barrier that is given counts from the start, and the climb out of that structure is larger.", "The structure found as the free path's top lies no higher than an end of its path in HSE06 (-1.7 meV per formula unit), so it's no top there, and isn't given as a barrier."]}, "run_times": ["tighter r²SCAN+rVV10 relaxations of the phases in our DFT code, 6 runs (96 atoms): 75 to 160 s each on 8 vCPUs (AMD EPYC 9755, Intel Xeon).", "one route's r²SCAN+rVV10 relaxations and elastic bands in our DFT code, with starts and steps from PET-MAD, 4 runs (96 atoms): 756 to 4,758 s each on 8 vCPUs (AMD EPYC 9755).", "a search for paths with PET-MAD, and its r²SCAN+rVV10 saddles in our DFT code, 2 runs (96 atoms): 1,092 to 2,383 s each on 16 vCPUs (AMD EPYC 9755, Intel Xeon 6975P-C).", "r²SCAN+rVV10 single points in our DFT code, with a search for lower electronic states and Bader charges (96 atoms): 2,295 s on 8 vCPUs (AMD EPYC 9755).", "the phases, bands and saddle relaxed again in r²SCAN, in our DFT code, with steps from PET-MAD (96 atoms): 3,966 s on 8 vCPUs (AMD EPYC 9755).", "tighter r²SCAN relaxations of the phases in our DFT code (96 atoms): 364 s on 8 vCPUs (AMD EPYC 9755).", "r²SCAN single points in our DFT code, with a search for lower electronic states (96 atoms): 970 s on 8 vCPUs (AMD EPYC 9755).", "the phases, bands and saddle relaxed again in PBEsol, in our DFT code, with steps from PET-MAD (96 atoms): 3,035 s on 8 vCPUs (AMD EPYC 9755).", "tighter PBEsol relaxations of the phases in our DFT code (96 atoms): 286 s on 8 vCPUs (AMD EPYC 9755).", "PBEsol single points in our DFT code, with a search for lower electronic states (96 atoms): 195 s on 8 vCPUs (AMD EPYC 9755).", "the phases, bands and saddle relaxed again in LDA, in our DFT code, with steps from PET-MAD (96 atoms): 2,581 s on 8 vCPUs (AMD EPYC 9755).", "tighter LDA relaxations of the phases in our DFT code (96 atoms): 187 s on 8 vCPUs (AMD EPYC 9755).", "LDA single points in our DFT code, with a search for lower electronic states (96 atoms): 183 s on 8 vCPUs (AMD EPYC 9755).", "HSE06 single points in our DFT code, with a search for lower electronic states, 2 runs (96 atoms): 83 s each on one H100.", "r²SCAN+rVV10 single points in our DFT code, with a search for lower electronic states and Berry phases (96 atoms): 3,927 s on 8 vCPUs (AMD EPYC 9755).", "r²SCAN single points in our DFT code, with a search for lower electronic states and Berry phases (96 atoms): 4,449 s on 8 vCPUs (AMD EPYC 9755).", "PBEsol single points in our DFT code, with a search for lower electronic states and Berry phases (96 atoms): 1,160 s on 8 vCPUs (AMD EPYC 9755).", "LDA single points in our DFT code, with a search for lower electronic states and Berry phases (96 atoms): 1,006 s on 8 vCPUs (AMD EPYC 9755)."]}